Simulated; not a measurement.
{"series": "added O (1/2 for each (1×1) cell), on bare B2 (110) faces of the class: metal", "what_changes": "the material, and with it the slab's cell and thickness", "about": "These values are gathered from the members' own records, and the series may have further members that aren't given here. A pair of members is compared in the methods that have both. The methods disagree on it if two put it in opposite orders, each by more than any stated margin, and it's otherwise too close to tell if one is within that margin. Signs are counted likewise. A percentage is null where the mean size is within the margin. Agreement between methods doesn't show that they're right.", "quantities": [{"quantity": "the mean energy of 1/2 O₂(g) → O(surface), in eV", "methods_and_checks": ["r²SCAN+rVV10, on the lowest structures that a search on learned potentials and DFT's relaxations found. A mean or a change counts from the starting surface. RPBE and rev-vdW-DF2 are single points on the r²SCAN+rVV10 structures and lattice, and of those only rev-vdW-DF2 has dispersion. The cell keeps the untreated lattice, so a modified layer can be strained. Energies have no zero-point, thermal or spin–orbit terms, and none is a barrier. Against measurements, r²SCAN+rVV10 overbound atoms on metals by a mean 12% of their bonds (28% for halogens), where RPBE erred by 5%, and its shifts of levels were off by 38%. Both missed our marks."], "members": [{"member": "bare NiAl(110), at 4.3 per nm²", "note": "The added atoms lie on the surface, and break none of its back bonds.", "r²SCAN+rVV10": -3.67, "RPBE": -2.97, "rev-vdW-DF2": -3.52}, {"member": "bare RuAl(110), at 4.0 per nm²", "note": "Back bonds broken in the cell: 32. Added atoms that lie beneath a neighbour: 0. Atoms other than H, N, O, S and halogens that lie over 1.2 Å from the starting places that they best match: 4 Al (up to 2.8 Å) and 4 Ru (up to 2.4 Å). With so many moved, another matching of the atoms could give far fewer broken and new bonds. New bonds among the surface's own atoms: 16 Ru–Ru and 4 Al–Ru. Its own record lists a doubt.", "r²SCAN+rVV10": -3.79, "RPBE": -3.16, "rev-vdW-DF2": -3.75}], "agreement": {"margin": 0.03, "all methods": {"on_each_member's_sign": {"agree": 2, "disagree": 0}, "on_each_pair's_order": {"agree": 1, "disagree": 0}}, "RPBE against r²SCAN+rVV10": {"on_each_member's_sign": {"agree": 2, "disagree": 0}, "on_each_pair's_order": {"agree": 1, "disagree": 0}, "mean_difference": 0.665, "mean_absolute_difference_as_percent_of_the_mean_size": 17.8, "mean_absolute_difference_in_changes_between_members_as_percent_of_their_mean_size": 58.3}, "rev-vdW-DF2 against r²SCAN+rVV10": {"on_each_member's_sign": {"agree": 2, "disagree": 0}, "on_each_pair's_order": {"agree": 1, "disagree": 0}, "mean_difference": 0.095, "mean_absolute_difference_as_percent_of_the_mean_size": 2.5, "mean_absolute_difference_in_changes_between_members_as_percent_of_their_mean_size": 91.7}}}, {"quantity": "the change of the work function, in eV", "methods_and_checks": [{"for": ["bare NiAl(110), at 4.3 per nm²"], "about": "r²SCAN+rVV10, on the lowest structures that a search on learned potentials and DFT's relaxations found. A mean or a change counts from the starting surface. RPBE and rev-vdW-DF2 are single points on the r²SCAN+rVV10 structures and lattice, and of those only rev-vdW-DF2 has dispersion. The cell keeps the untreated lattice, so a modified layer can be strained. Energies have no zero-point, thermal or spin–orbit terms, and none is a barrier. Against measurements, r²SCAN+rVV10 overbound atoms on metals by a mean 12% of their bonds (28% for halogens), where RPBE erred by 5%, and its shifts of levels were off by 38%. Both missed our marks."}, {"for": ["bare RuAl(110), at 4.0 per nm²"], "about": "r²SCAN+rVV10, on the lowest structures that a search on learned potentials and DFT's relaxations found. A mean or a change counts from the starting surface. RPBE and rev-vdW-DF2 are single points on the r²SCAN+rVV10 structures and lattice, and of those only rev-vdW-DF2 has dispersion. The cell keeps the untreated lattice, so a modified layer can be strained. Energies have no zero-point, thermal or spin–orbit terms, and none is a barrier. Against measurements, r²SCAN+rVV10 overbound atoms on metals by a mean 12% of their bonds (28% for halogens), where RPBE erred by 5%, and its shifts of levels were off by 38%. Both missed our marks. A rebuilt layer's shift of levels depends on the structure that its search ended in, which all the methods share. In 76 such layers a second search moved it by a mean 22% (0.24 eV) in r²SCAN+rVV10, and by up to 2 eV, with a change of sign. It moved 78 plain overlayers' shifts by a mean 4%, and seven of those by 0.05 to 0.5 eV."}], "members": [{"member": "bare NiAl(110), at 4.3 per nm²", "r²SCAN+rVV10": 0.27, "RPBE": 0.25, "rev-vdW-DF2": 0.3}, {"member": "bare RuAl(110), at 4.0 per nm²", "note": "Its own record lists a doubt.", "r²SCAN+rVV10": -0.14, "RPBE": -0.12, "rev-vdW-DF2": -0.11}], "agreement": {"margin": 0.03, "all methods": {"on_each_member's_sign": {"agree": 2, "disagree": 0}, "on_each_pair's_order": {"agree": 1, "disagree": 0}}, "RPBE against r²SCAN+rVV10": {"on_each_member's_sign": {"agree": 2, "disagree": 0}, "on_each_pair's_order": {"agree": 1, "disagree": 0}, "mean_difference": 0.0, "mean_absolute_difference_as_percent_of_the_mean_size": 9.8, "mean_absolute_difference_in_changes_between_members_as_percent_of_their_mean_size": 9.8}, "rev-vdW-DF2 against r²SCAN+rVV10": {"on_each_member's_sign": {"agree": 2, "disagree": 0}, "on_each_pair's_order": {"agree": 1, "disagree": 0}, "mean_difference": 0.03, "mean_absolute_difference_as_percent_of_the_mean_size": 14.6, "mean_absolute_difference_in_changes_between_members_as_percent_of_their_mean_size": 0.0}}}]}